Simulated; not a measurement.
{"guest": "N", "face": "Ru(10-15)", "about": "N on the face and between the atoms under it. That bears on whether it gathers at the face of a growing film of Ru, or is buried in it. The face was cut from the crystal with a = 2.71, c = 4.28 Å. It has narrow (0001) terraces, between steps of both close-packed sorts.", "coverage": "1 N atom in the cell, or 1.0 on each nm²", "method": "Plane-wave PAW DFT in VASP 6.6.1, with its usual datasets at 450 eV. rev-vdW-DF2 made the structures, from the proposals of the learned potential PET-MAD. RPBE, BEEF-vdW and r²SCAN+rVV10 are single points on those, with all lengths scaled to each one's own lattice. The face is an ideal one, in a small cell with no other defect, and energies are electronic unless they say otherwise. The slab is Ru78, 9.6 Å thick with its lowest 21 atoms held, in a cell of 1.01 nm² by 23.3 Å. Its k-mesh is 2×3 shifted for structures and 3×4 shifted for energies, which are extrapolated from a Gaussian smearing of 0.2 eV, and have a dipole correction. The slab's runs have no spin, and each state was tested for a magnet from one start in rev-vdW-DF2. Against rev-vdW-DF2's, lengths are +0.9% in RPBE, +0.8% in BEEF-vdW, -0.3% in r²SCAN+rVV10. A depth is measured from the surface that a ball of radius 4 Å traces as it rolls over the film's nuclei. An atom is on the face where that is negative, shallow down to 2.15 Å, and deep from there to 4.3 Å.", "search": "PET-MAD relaxed 224 starts of the atom, on the face and under it, and found 52 minima that leave the other atoms on their sites. DFT relaxed the lowest few of each zone, and also started in up to three shallow holes where PET-MAD has no minimum. A zone's state is the lowest that ended there. Any structure in which whole planes of the film had slid was set aside, even if lower, since these values are for the unfaulted film. PET-MAD then tried 63 bands between near minima, and 48 pushes of the atom. A top is the highest saddle that DFT converged on the lowest route that was found between two states, and was followed down on both sides. A route may begin at any site on the face whose depth is less than −0.8 Å, since moves along the face are taken to be easier. A lower state or route may exist, and a hop this near the face needn't have the bulk's barrier. Last, as a test, each buried state with a film atom over 0.6 Å off its clean site was shaken at random, by about 0.08 Å an atom, and relaxed again. One such shake can miss an unstable state.", "known_errors": ["Our check against measurements, mostly quoted ones, had only lone atoms in pure metals, with no halogen and only two on a lattice site. It added the interstitials' zero-point energies. For the deepest H's energy against the enthalpy of solution in the bulk, in 14 cases (H), rev-vdW-DF2 was off by a mean 0.11 eV (24% of their mean size), and by 21% in the changes between them, which met our mark. The first figure is 42% in RPBE, 52% in BEEF-vdW and 23% in r²SCAN+rVV10. For the face's state against the deepest, beside the enthalpy of segregation, in 15 cases (C, S, Si and H), rev-vdW-DF2 was off by a mean 0.29 eV (23% of their mean size), and by 56% in the changes between them, which missed our mark. The first figure is 25% in RPBE, 25% in BEEF-vdW and 30% in r²SCAN+rVV10. Those on a lattice site were off by 0.70 eV (50%) and 0.75 eV (79%), against measurements that we had marked beforehand as weak.", "For the barriers against measured ones, most of which are of diffusion in the bulk and were set beside the inner hop's, in 15 cases (C, H, N and O), rev-vdW-DF2 was off by a mean 0.24 eV (18% of their mean size), and by 34% in the changes between them, which missed our mark. The first figure is 17% in RPBE, 19% in BEEF-vdW and 19% in r²SCAN+rVV10.", "In random samples, the differences between a case's states and tops moved by a mean 0.01 eV (1% of their mean size) and at most 0.10 eV, in 174 cases, with two more k-points each way in rev-vdW-DF2. Lone atoms' formation energies then moved by a mean 0.01 eV (1% of their mean size) and at most 0.14 eV, in 171 cases. The Bader charges' grid wasn't tested.", "Our DFT code, a second code with its own datasets, differed on the energies between states and tops by a mean 0.02 eV (1% of their mean size) and at most 0.14 eV, in 122 cases, and in r²SCAN+rVV10 by a mean 0.02 eV (1% of their mean size) and at most 0.15 eV, in 122 cases. It didn't repeat the formation energies.", "On lattice sites, a larger slab moved those differences in rev-vdW-DF2 by a mean 0.11 eV (13% of their mean size) and at most 0.53 eV, in 18 cases, and the formation energies by a mean 0.09 eV (5% of their mean size) and at most 0.59 eV, in 20 cases.", "Between the atoms, a larger slab moved those differences in rev-vdW-DF2 by a mean 0.08 eV (4% of their mean size) and at most 0.37 eV, in 9 cases, and the formation energies by a mean 0.05 eV (4% of their mean size) and at most 0.20 eV, in 9 cases.", "With three times the starts, on the same potential, 1 of 119 states and 1 of 15 tops were new or over 0.05 eV lower."], "states": {"on the face": {"formation_energy_eV": {"from": "NH3 less 3/2 H2, in the gas", "rev-vdW-DF2": -0.51, "RPBE": -0.13, "BEEF-vdW": -0.29, "r²SCAN+rVV10": -0.49, "range": "0.38 eV, 107% of their mean size", "signs": "agree"}, "in_rev-vdW-DF2": {"depth_Å": -1.32, "height_over_the_clean_face's_outermost_atoms_Å": 0.59, "nearest_neighbours_Å": {"Ru": [1.91, 1.91, 1.93]}, "bader_charge_e": -0.86, "largest_move_of_a_film_atom_Å": 0.19, "strain_energy_of_the_film_without_its_guests_on_the_structures_mesh_eV": 0.35, "wavenumbers_cm-1": "478 488 534", "it_and_its_neighbours_Å": "N 0.00 0.00 0.59; Ru -1.19 1.33 -0.08; Ru -0.87 -1.56 -0.08; Ru 1.30 0.14 -0.83"}}, "shallow": {"formation_energy_eV": {"from": "NH3 less 3/2 H2, in the gas", "rev-vdW-DF2": 1.15, "RPBE": 1.57, "BEEF-vdW": 1.3, "r²SCAN+rVV10": 1.27, "range": "0.42 eV, 32% of their mean size", "signs": "agree"}, "energy_over_that_on_the_face_eV": {"rev-vdW-DF2": 1.66, "RPBE": 1.7, "BEEF-vdW": 1.6, "r²SCAN+rVV10": 1.76, "range": "0.16 eV, 10% of their mean size", "signs": "agree"}, "in_rev-vdW-DF2": {"depth_Å": 0.27, "height_over_the_clean_face's_outermost_atoms_Å": -0.79, "nearest_neighbours_Å": {"Ru": [1.83, 1.94, 1.94, 2.07]}, "bader_charge_e": -0.88, "largest_move_of_a_film_atom_Å": 0.87, "strain_energy_of_the_film_without_its_guests_on_the_structures_mesh_eV": 1.78, "wavenumbers_cm-1": "299 536 766", "it_and_its_neighbours_Å": "N 0.00 0.00 -0.79; Ru 1.14 0.12 0.64; Ru -0.89 -1.53 -1.58; Ru -1.20 1.30 -1.58; Ru 1.24 0.14 -2.43"}}, "deep": {"formation_energy_eV": {"from": "NH3 less 3/2 H2, in the gas", "rev-vdW-DF2": 2.48, "RPBE": 2.97, "BEEF-vdW": 2.7, "r²SCAN+rVV10": 2.69, "range": "0.49 eV, 18% of their mean size", "signs": "agree"}, "energy_over_that_on_the_face_eV": {"rev-vdW-DF2": 2.99, "RPBE": 3.1, "BEEF-vdW": 3.0, "r²SCAN+rVV10": 3.18, "range": "0.19 eV, 6% of their mean size", "signs": "agree"}, "in_rev-vdW-DF2": {"depth_Å": 3.98, "height_over_the_clean_face's_outermost_atoms_Å": -5.09, "nearest_neighbours_Å": {"Ru": [2.0, 2.0, 2.01, 2.02, 2.04, 2.04]}, "bader_charge_e": -1.03, "largest_move_of_a_film_atom_Å": 0.15, "strain_energy_of_the_film_without_its_guests_on_the_structures_mesh_eV": 0.82, "wavenumbers_cm-1": "418 533 537", "it_and_its_neighbours_Å": "N 0.00 0.00 -5.09; Ru -0.26 -1.49 -3.79; Ru -0.58 1.40 -3.79; Ru 1.96 0.21 -4.67; Ru -1.94 -0.21 -5.59; Ru 0.25 1.48 -6.47; Ru 0.56 -1.39 -6.47"}}}, "barriers": {"rates": "By transition-state theory for one atom, at kT/h over the highest in free energy of the top and the two states, with no tunnelling or count of equivalent paths. Only that atom vibrates, harmonically and as in rev-vdW-DF2, with modes under 50 cm⁻¹ raised to that. At a top it has the two modes across its own motion.", "°C": [200, 300, 400], "from the face to the shallow state": {"route": "PET-MAD's route has 1 saddle.", "inward": {"barrier_eV": {"rev-vdW-DF2": 1.68, "RPBE": 1.7, "BEEF-vdW": 1.61, "r²SCAN+rVV10": 1.78, "range": "0.17 eV, 10% of their mean size"}, "rev-vdW-DF2_zero_point_change_to_the_top_eV": -0.01, "rev-vdW-DF2_prefactor_at_300_°C_per_s": "7.0e+12", "log10_rate_constant_per_s": {"rev-vdW-DF2": [-5.0, -1.8, 0.4], "RPBE": [-5.1, -2.0, 0.3], "BEEF-vdW": [-4.2, -1.2, 0.9], "r²SCAN+rVV10": [-6.0, -2.7, -0.4], "range": [1.8, 1.5, 1.3]}}, "outward": {"barrier_eV": {"rev-vdW-DF2": 0.02, "RPBE": 0.0, "BEEF-vdW": 0.01, "r²SCAN+rVV10": 0.02, "range": "0.02 eV, of values near zero"}, "rev-vdW-DF2_zero_point_change_to_the_top_eV": -0.02, "rev-vdW-DF2_prefactor_at_300_°C_per_s": "6.4e+12", "log10_rate_constant_per_s": {"rev-vdW-DF2": [12.7, 12.8, 12.8], "RPBE": [13.0, 13.0, 13.0], "BEEF-vdW": [12.8, 12.9, 12.9], "r²SCAN+rVV10": [12.7, 12.8, 12.8], "range": [0.3, 0.2, 0.2]}}, "top_in_rev-vdW-DF2": {"depth_Å": -0.03, "height_over_the_clean_face's_outermost_atoms_Å": -0.58, "nearest_neighbours_Å": {"Ru": [1.81, 1.92, 1.92]}, "bader_charge_e": -0.87, "largest_move_of_a_film_atom_Å": 0.84, "strain_energy_of_the_film_without_its_guests_on_the_structures_mesh_eV": 1.64, "wavenumbers_cm-1": "524 767", "it_and_its_neighbours_Å": "N 0.00 0.00 -0.58; Ru 1.39 0.15 0.58; Ru -0.66 -1.50 -1.57; Ru -0.97 1.33 -1.57"}, "minima_on_its_two_sides_in_rev-vdW-DF2": {"outer": {"is": "on the face", "depth_Å": -0.77, "eV_against_the_top_on_the_structures_mesh": -0.89}, "inner": {"is": "shallow", "depth_Å": 0.26, "eV_against_the_top_on_the_structures_mesh": -0.04}}}, "from the shallow state to the deep state": {"route": "PET-MAD's route has 5 saddles, of which DFT tried the highest 3. DFT tried the tops of 2 routes.", "inward": {"no_single_barrier_or_rate": "In rev-vdW-DF2 on the structures' mesh, the route passes a minimum 0.85 eV under this state, at a depth of -0.8 Å, from which it has to climb 3.27 eV. That minimum would hold the atom, and the top's height wouldn't give the time that this way takes.", "top_over_this_state_eV": {"rev-vdW-DF2": 2.45, "RPBE": 2.4, "BEEF-vdW": 2.41, "r²SCAN+rVV10": 2.54, "range": "0.14 eV, 6% of their mean size"}}, "outward": {"barrier_eV": {"rev-vdW-DF2": 1.11, "RPBE": 0.99, "BEEF-vdW": 1.01, "r²SCAN+rVV10": 1.12, "range": "0.13 eV, 12% of their mean size"}, "rev-vdW-DF2_zero_point_change_to_the_top_eV": 0.0, "rev-vdW-DF2_prefactor_at_300_°C_per_s": "5.9e+12", "log10_rate_constant_per_s": {"rev-vdW-DF2": [0.9, 3.0, 4.5], "RPBE": [2.2, 4.1, 5.4], "BEEF-vdW": [2.0, 3.9, 5.2], "r²SCAN+rVV10": [0.9, 3.0, 4.4], "range": [1.3, 1.1, 1.0]}}, "top_in_rev-vdW-DF2": {"depth_Å": 3.37, "height_over_the_clean_face's_outermost_atoms_Å": -4.57, "nearest_neighbours_Å": {"Ru": [1.84, 1.85, 1.85]}, "bader_charge_e": -0.93, "largest_move_of_a_film_atom_Å": 0.37, "strain_energy_of_the_film_without_its_guests_on_the_structures_mesh_eV": 1.78, "wavenumbers_cm-1": "707 780", "it_and_its_neighbours_Å": "N 0.00 0.00 -4.57; Ru -1.37 -0.15 -5.79; Ru 0.23 1.59 -3.65; Ru 0.56 -1.51 -3.65"}, "minima_on_its_two_sides_in_rev-vdW-DF2": {"outer": {"is": "deep", "depth_Å": 2.95, "eV_against_the_top_on_the_structures_mesh": -0.81}, "inner": {"is": "deep", "depth_Å": 3.97, "eV_against_the_top_on_the_structures_mesh": -1.15}}}}, "run_times": ["rev-vdW-DF2 single points on a crystal at several volumes in VASP (2 atoms): 370 s on 16 vCPUs (AMD EPYC).", "RPBE single points on a crystal at several volumes in VASP (2 atoms): 45 s on 16 vCPUs (AMD EPYC).", "BEEF-vdW single points on a crystal at several volumes in VASP (2 atoms): 384 s on 16 vCPUs (AMD EPYC).", "r²SCAN+rVV10 single points on a crystal at several volumes in VASP (2 atoms): 132 s on 16 vCPUs (AMD EPYC).", "a search with the learned potential PET-MAD, 6 runs (78 to 79 atoms): 19 to 2,904 s each on 16 vCPUs (AMD EPYC, Intel Xeon).", "rev-vdW-DF2 relaxation of a slab in VASP, with the learned potential PET-MAD choosing the steps, 19 runs (78 to 79 atoms): 1,042 to 11,124 s each on 16 vCPUs (AMD EPYC, Intel Xeon).", "rev-vdW-DF2 single point on a slab in VASP, with Bader's charges by critic2, 6 runs (78 to 79 atoms): 1,188 to 1,696 s each on 16 vCPUs (AMD EPYC, Intel Xeon).", "RPBE, BEEF-vdW and r²SCAN+rVV10 single points on a slab in VASP, 6 runs (78 to 79 atoms): 5,210 to 9,346 s each on 16 vCPUs (AMD EPYC).", "rev-vdW-DF2 test for spin in VASP (78 atoms): 2,540 s on 16 vCPUs (AMD EPYC).", "rev-vdW-DF2 test for spin, force constants of a guest, and single point without it in VASP, 5 runs (79 atoms): 4,645 to 8,216 s each on 16 vCPUs (AMD EPYC, Intel Xeon).", "rev-vdW-DF2 search for a saddle in VASP, with the learned potential PET-MAD choosing the steps, 5 runs (79 atoms): 3,122 to 4,824 s each on 16 vCPUs (AMD EPYC, Intel Xeon).", "rev-vdW-DF2 relaxations from a saddle's two sides in VASP, with the learned potential PET-MAD choosing the steps, 2 runs (79 atoms): 4,095 to 5,946 s each on 16 vCPUs (AMD EPYC, Intel Xeon).", "rev-vdW-DF2 relaxation of a molecule, and its single points in four functionals, in VASP, 2 runs (2 to 4 atoms): 132 to 197 s each on 16 vCPUs (AMD EPYC, Intel Xeon)."]}